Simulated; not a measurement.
{"material": "amorphous SiO₂/largely crystalline HfO₂ with an oxide layer of 75% Ta and 25% Cs", "family": "dipole layers between amorphous silica and largely crystalline hafnia", "design": {"dopant": "Ta", "codopant": "Cs", "share": 25}, "added_cations_1e14_per_cm2": {"Cs": 1.81, "Ta": 5.44}, "method": "Learned potentials made this structure. NEP89 quenched the two films, and PET-MAD relaxed them, and then, with every mass set to 25 u, melted the middle of the stack at 5000 K, held it at 3200 K for 4.5 ps, cooled it to 1400 K in 9 ps and then to 100 K, and relaxed it. r²SCAN at 500 eV (PAW, Γ point, dipole correction) then relaxed it for up to 12 steps, towards 0.12 eV/Å. Atoms tagged 0 stayed where the potentials put them, and those tagged 2 moved as one body. The undoped stacks' and crystalline oxides' values were calculated beforehand in the DFT code, with the same PAW files. A threshold shift is the vacuum step of a blank, which is the same stack with a layer of HfO₂, less this stack's.", "check_against_measurements": "This method missed its check: for six elements, differences between mean shifts were 0.32 V off, where 0.25 was allowed and predicting no change gives 0.44. That supports a large change's direction, and not its size. The other quantities are unchecked. No measured shift was compared for Cs.", "limits": "There is no silicon channel, gate metal or fixed charge, and the layer was put at the interface by hand. The potentials have no explicit long-range electrostatics. PET-MAD's energies favour large dipoles more than r²SCAN's do, so it probably exaggerates differences between layers. The slab's free faces can set its gap. The melt's height is fixed by an assumed volume for each oxide, which the added thickness mostly repeats.", "note": "This is one small glass. Its step scatters from glass to glass by 0.6 to 1.2 V, depending on the layer, so only the mean of many is a prediction. A state's shares are as the DFT code divides it among the atoms, and another division would give other shares.", "zero_of_the_shifts": "The blank only adds HfO₂ to HfO₂, which should shift nothing, yet its vacuum step lies 0.26 ± 0.05 V from that of the stack with no layer, for an unknown cause. So the zero of these shifts is unsure by about that much, and those from the blank were mostly more negative than the measured ones.", "threshold_shift_of_all_cells_V": {"mean": -0.837, "standard_error": 0.093, "cells": 128, "mean_from_the_stack_with_no_layer": -0.572}, "r2SCAN": {"vacuum_step_hafnia_less_silica_eV": 0.713, "slab_gap_eV": 3.408, "highest_filled_state_shares": {"Si": 0.0, "O": 0.96, "Hf": 0.04, "Ta": 0.0, "Cs": 0.0}, "lowest_empty_state_shares": {"Si": 0.27, "O": 0.71, "Hf": 0.0, "Ta": 0.01, "Cs": 0.01}, "threshold_shift_V": -2.734, "largest_force_left_eV_per_angstrom": 0.103, "dopants": {"Cs": {"effective_coordination_number": 7.28, "oxygen_bond_angstrom": 3.167, "share_of_its_oxygens_on_Si": 0.38, "share_of_its_oxygens_on_Hf": 0.5}, "Ta": {"effective_coordination_number": 5.47, "oxygen_bond_angstrom": 1.967, "share_of_its_oxygens_on_Si": 0.07, "share_of_its_oxygens_on_Hf": 0.82}}, "Si_O_Si_bridges": 47, "oxygens_on_one_Si": 2, "O_O_bonds": 0}, "structure_from_the_learned_potentials": {"cell_angstrom": [10.5, 10.5, 30.0], "elements": "Si O O Si O O Si O O O O O O O O O O O Si Si O Si O O O O Si Si O O Si O O Si Si O Si O Si Si O O O O Si Si O O O O O O O Si Si O O O Si Si Si O O Si O O O Si O O O Si O Hf Hf O Hf O O O Hf O O Hf O O O O O O Hf Hf Hf O O O O Hf O Hf Hf O O Hf Hf O O Hf O Hf Hf O Hf O Hf O Hf O O O O O Hf O O Hf O O O Hf O O O O O O O O O O O Hf O Hf O O O Ta O O O Ta O Ta O O O O Ta O O O O Ta Cs Ta Cs O", "tags": "110110010111001001101111011001000100010100000111100100100011011010001010111222122112212221121211222211121221122221121111221122121121211221221112111111111111111111111111", "positions_angstrom": [[4.271, 9.764, 11.523], [3.506, 6.81, 9.749], [6.627, 9.704, 5.462], [9.537, 1.773, 12.234], [7.579, 6.29, 12.24], [6.718, 4.893, 7.656], [4.509, 2.993, 8.369], [5.89, 2.908, 9.213], [7.6, 8.615, 7.754], [9.4, 2.51, 13.67], [5.122, 5.886, 11.494], [7.194, 9.927, 10.068], [5.556, 5.339, 5.318], [1.045, 4.351, 5.979], [4.236, 9.802, 9.917], [8.348, 3.036, 8.319], [1.243, 9.675, 5.593], [7.336, 4.79, 10.224], [0.852, 6.206, 11.231], [0.204, 8.68, 6.369], [3.96, 8.23, 11.978], [7.313, 10.101, 11.682], [2.952, 0.154, 11.965], [0.974, 7.355, 10.105], [4.457, 6.346, 7.438], [8.157, 0.932, 12.023], [3.75, 6.755, 11.328], [7.862, 9.688, 6.538], [9.864, 2.401, 6.282], [0.746, 4.726, 10.535], [4.021, 10.445, 8.478], [7.293, 3.114, 5.871], [2.915, 6.08, 5.345], [0.659, 3.168, 9.985], [3.371, 5.82, 8.501], [4.822, 3.277, 6.789], [7.117, 3.914, 8.899], [0.38, 0.809, 12.387], [1.555, 5.878, 6.235], [6.664, 6.074, 10.949], [3.652, 4.265, 8.918], [3.831, 10.454, 5.358], [1.917, 5.953, 7.816], [3.85, 1.557, 8.568], [6.113, 4.17, 6.317], [1.543, 0.634, 11.253], [6.749, 7.338, 9.932], [10.166, 6.76, 12.26], [5.72, 10.197, 12.136], [1.891, 1.73, 6.211], [5.171, 9.845, 7.497], [1.778, 2.086, 10.545], [8.015, 0.734, 7.027], [0.844, 2.901, 6.715], [8.665, 7.344, 12.778], [9.223, 9.119, 5.861], [2.683, 10.059, 7.643], [0.941, 3.118, 8.329], [0.248, 8.684, 9.547], [7.667, 8.551, 9.352], [2.395, 0.167, 6.156], [2.34, 6.191, 12.003], [8.171, 8.848, 12.304], [8.362, 2.306, 6.848], [0.959, 9.966, 10.274], [4.749, 7.971, 5.439], [0.517, 7.113, 5.977], [4.431, 6.442, 5.824], [9.196, 8.374, 9.868], [0.293, 8.938, 7.976], [9.824, 2.626, 10.834], [5.069, 9.499, 5.898], [6.011, 0.323, 17.396], [6.162, 2.173, 20.341], [8.126, 7.404, 18.708], [3.745, 9.094, 22.862], [4.862, 7.345, 23.151], [6.227, 0.342, 24.623], [4.837, 7.216, 21.033], [3.743, 5.599, 22.863], [4.86, 0.344, 23.148], [10.045, 8.395, 18.771], [8.192, 1.376, 16.176], [7.526, 9.088, 24.252], [3.745, 2.096, 22.861], [9.89, 0.655, 18.141], [8.995, 5.591, 22.863], [6.271, 2.088, 22.665], [8.67, 0.338, 24.674], [5.723, 8.582, 15.326], [7.114, 5.167, 20.817], [2.277, 9.092, 24.256], [1.529, 0.868, 17.607], [3.421, 3.846, 24.675], [9.443, 5.777, 19.232], [4.197, 2.101, 19.334], [8.67, 3.836, 24.672], [4.86, 3.847, 23.149], [8.674, 7.34, 24.68], [7.522, 2.087, 24.249], [2.669, 3.505, 19.134], [1.835, 7.36, 19.57], [2.732, 5.116, 20.387], [2.274, 2.094, 24.251], [4.803, 9.063, 17.148], [0.978, 3.845, 24.625], [8.996, 9.088, 22.862], [0.486, 9.175, 20.46], [1.72, 9.842, 19.03], [10.114, 7.34, 23.154], [10.11, 3.839, 23.149], [1.025, 9.083, 22.672], [7.525, 5.589, 24.252], [10.075, 0.386, 20.935], [6.047, 8.917, 20.562], [3.426, 7.347, 24.682], [9.627, 2.188, 19.816], [10.324, 7.356, 21.139], [7.794, 1.278, 19.346], [2.802, 2.589, 17.288], [6.273, 9.086, 22.668], [6.233, 7.34, 24.625], [3.738, 6.76, 19.385], [5.424, 3.973, 20.995], [6.228, 3.843, 24.623], [2.274, 5.595, 24.255], [5.463, 0.325, 20.995], [1.021, 2.088, 22.667], [6.18, 2.948, 18.282], [5.865, 4.742, 17.314], [6.272, 5.59, 22.667], [7.46, 7.263, 20.628], [1.022, 5.588, 22.669], [10.417, 3.836, 20.958], [1.129, 4.758, 18.438], [3.42, 0.346, 24.673], [8.994, 2.087, 22.859], [4.606, 8.742, 19.144], [0.983, 7.339, 24.63], [0.979, 0.344, 24.624], [5.055, 3.156, 16.106], [0.705, 5.624, 20.477], [6.239, 7.517, 17.571], [10.11, 0.339, 23.15], [1.064, 9.595, 16.537], [1.199, 2.128, 19.267], [0.606, 6.694, 16.749], [9.581, 2.561, 15.639], [6.237, 5.767, 15.564], [4.081, 5.12, 18.124], [6.77, 5.496, 18.92], [8.098, 0.132, 17.721], [7.954, 3.372, 20.6], [4.714, 1.866, 17.405], [8.434, 6.236, 16.959], [0.654, 1.719, 15.868], [8.557, 7.406, 14.371], [3.165, 7.764, 17.306], [1.264, 8.181, 17.688], [10.026, 4.423, 15.576], [7.468, 9.335, 19.194], [3.536, 0.224, 16.981], [8.203, 8.943, 16.793], [7.132, 7.416, 15.753], [2.676, 4.724, 15.14], [10.002, 5.132, 17.426], [1.435, 8.742, 13.968], [9.433, 3.276, 17.724]]}, "structure_after_r2SCAN": {"cell_angstrom": [10.5, 10.5, 30.0], "elements": "Si O O Si O O Si O O O O O O O O O O O Si Si O Si O O O O Si Si O O Si O O Si Si O Si O Si Si O O O O Si Si O O O O O O O Si Si O O O Si Si Si O O Si O O O Si O O O Si O Hf Hf O Hf O O O Hf O O Hf O O O O O O Hf Hf Hf O O O O Hf O Hf Hf O O Hf Hf O O Hf O Hf Hf O Hf O Hf O Hf O O O O O Hf O O Hf O O O Hf O O O O O O O O O O O Hf O Hf O O O Ta O O O Ta O Ta O O O O Ta O O O O Ta Cs Ta Cs O", "tags": "110110010111001001101111011001000100010100000111100100100011011010001010111222122112212221121211222211121221122221121111221122121121211221221112111111111111111111111111", "positions_angstrom": [[4.313, 9.763, 11.518], [3.557, 6.811, 9.736], [6.627, 9.704, 5.462], [9.618, 1.774, 12.258], [7.593, 6.314, 12.266], [6.718, 4.893, 7.656], [4.509, 2.993, 8.369], [5.893, 2.907, 9.201], [7.6, 8.615, 7.754], [9.686, 2.567, 13.645], [5.144, 5.868, 11.498], [7.274, 9.965, 10.054], [5.556, 5.339, 5.318], [1.045, 4.351, 5.979], [4.258, 9.795, 9.904], [8.348, 3.036, 8.319], [1.243, 9.675, 5.593], [7.338, 4.803, 10.214], [0.916, 6.159, 11.152], [0.204, 8.68, 6.369], [4.027, 8.224, 11.961], [7.368, 10.133, 11.683], [2.994, 0.137, 11.959], [1.026, 7.282, 9.993], [4.457, 6.346, 7.438], [8.204, 0.96, 12.075], [3.787, 6.758, 11.321], [7.862, 9.688, 6.538], [9.864, 2.401, 6.282], [0.857, 4.668, 10.497], [4.021, 10.445, 8.478], [7.293, 3.114, 5.871], [2.915, 6.08, 5.345], [0.702, 3.115, 9.987], [3.371, 5.82, 8.501], [4.822, 3.277, 6.789], [7.117, 3.914, 8.899], [0.396, 0.722, 12.328], [1.555, 5.878, 6.235], [6.686, 6.084, 10.971], [3.652, 4.265, 8.918], [3.831, 10.454, 5.358], [1.917, 5.953, 7.816], [3.85, 1.557, 8.568], [6.113, 4.17, 6.317], [1.582, 0.57, 11.239], [6.767, 7.357, 9.954], [10.174, 6.696, 12.059], [5.764, 10.216, 12.101], [1.891, 1.73, 6.211], [5.171, 9.845, 7.497], [1.81, 2.009, 10.501], [8.015, 0.734, 7.027], [0.844, 2.901, 6.715], [8.761, 7.344, 12.672], [9.223, 9.119, 5.861], [2.683, 10.059, 7.643], [0.941, 3.118, 8.329], [0.285, 8.632, 9.539], [7.695, 8.56, 9.365], [2.395, 0.167, 6.156], [2.376, 6.196, 11.963], [8.2, 8.84, 12.236], [8.362, 2.306, 6.848], [1.037, 9.882, 10.26], [4.749, 7.971, 5.439], [0.517, 7.113, 5.977], [4.431, 6.442, 5.824], [9.228, 8.33, 9.844], [0.293, 8.938, 7.976], [9.868, 2.601, 10.823], [5.069, 9.499, 5.898], [6.714, 0.311, 17.385], [6.903, 2.165, 20.27], [8.903, 7.4, 18.646], [4.508, 9.087, 22.768], [5.625, 7.338, 23.057], [6.99, 0.336, 24.529], [5.61, 7.188, 20.933], [4.506, 5.592, 22.769], [5.623, 0.337, 23.054], [10.81, 8.401, 18.672], [8.842, 1.387, 16.134], [8.289, 9.081, 24.158], [4.508, 2.089, 22.767], [10.613, 0.678, 18.047], [9.758, 5.584, 22.769], [7.034, 2.081, 22.571], [9.433, 0.331, 24.58], [6.316, 8.585, 15.301], [7.863, 5.156, 20.728], [3.04, 9.086, 24.162], [2.238, 0.89, 17.477], [4.184, 3.839, 24.581], [10.231, 5.789, 19.104], [4.899, 2.105, 19.237], [9.433, 3.83, 24.578], [5.622, 3.84, 23.055], [9.438, 7.333, 24.586], [8.285, 2.081, 24.155], [3.39, 3.52, 19.02], [2.589, 7.41, 19.526], [3.459, 5.125, 20.269], [3.037, 2.088, 24.157], [5.466, 9.098, 17.124], [1.741, 3.838, 24.531], [9.759, 9.081, 22.768], [1.271, 9.158, 20.385], [2.443, 9.874, 18.915], [10.877, 7.333, 23.06], [10.873, 3.833, 23.055], [1.788, 9.076, 22.578], [8.288, 5.582, 24.158], [10.844, 0.374, 20.845], [6.802, 8.916, 20.476], [4.189, 7.34, 24.588], [10.382, 2.147, 19.79], [11.061, 7.355, 21.038], [8.545, 1.275, 19.293], [3.528, 2.598, 17.17], [7.036, 9.079, 22.574], [6.996, 7.333, 24.531], [4.486, 6.766, 19.311], [6.172, 3.976, 20.887], [6.991, 3.836, 24.529], [3.037, 5.588, 24.161], [6.223, 0.322, 20.896], [1.784, 2.081, 22.573], [6.908, 2.918, 18.224], [6.615, 4.699, 17.267], [7.035, 5.583, 22.573], [8.211, 7.246, 20.539], [1.786, 5.582, 22.575], [11.181, 3.836, 20.85], [1.878, 4.774, 18.275], [4.183, 0.339, 24.579], [9.757, 2.08, 22.765], [5.312, 8.783, 19.111], [1.746, 7.332, 24.536], [1.742, 0.338, 24.53], [5.826, 3.137, 16.029], [1.442, 5.629, 20.379], [6.958, 7.563, 17.577], [10.873, 0.332, 23.056], [1.866, 9.588, 16.437], [1.904, 2.15, 19.128], [1.348, 6.759, 16.6], [10.219, 2.599, 15.608], [6.915, 5.772, 15.55], [4.851, 5.107, 18.068], [7.596, 5.476, 18.808], [8.818, 0.146, 17.663], [8.706, 3.365, 20.528], [5.437, 1.86, 17.328], [9.193, 6.3, 16.84], [1.274, 1.692, 15.727], [8.993, 7.454, 14.23], [3.917, 7.714, 17.291], [2.023, 8.193, 17.62], [10.826, 4.438, 15.437], [8.248, 9.328, 19.133], [4.249, 0.236, 16.886], [8.909, 8.98, 16.676], [7.738, 7.454, 15.767], [3.494, 4.807, 15.096], [10.758, 5.182, 17.267], [1.186, 8.713, 14.003], [10.098, 3.331, 17.54]]}, "run_times": ["melt and quench of 2 cells with the learned potential PET-MAD, 64 runs (168 atoms): 2,110 to 6,771 s each on 4 vCPUs (AMD EPYC, Intel Xeon).", "r²SCAN relaxation, 128 runs (168 atoms): 144 to 1,174 s each on 16 vCPUs (AMD EPYC, Intel Xeon).", "HSE06 single point, 4 runs (168 atoms): 467 to 1,101 s each on 16 vCPUs (AMD EPYC)."]}